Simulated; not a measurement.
{"formula": "SrAgInF6", "space_group": "P4_2nm", "property": "refractive index and optical absorption", "method": {"name": "r²SCAN by independent particles, moved to HSE06's gap, without excitons, local fields, phonons or spin–orbit coupling", "program": "dft", "known_error": "In our tests on 54 crystals with direct gaps over 1.2 eV, it missed the refractive index measured below the gap by 3% on average, while Abbe numbers were about a quarter too high, and absorption near the edge was often only half the measured."}, "notes": ["The onsets rest on HSE06's gap, which is too narrow in such halides, and leave out excitons, which lower a real edge and so take back part of that error. In our tests on five, that gap lay from 1.5 eV under the measured edge of absorption to 0.3 above it.", "The remaining notes are on the crystal's structure and ground state.", "r²SCAN puts Cu's and Ag's filled d levels too high, so such a compound's gap is typically 1 to 2 eV too narrow, and can close."], "caution": "Some of these results are doubtful; see the notes after them.", "values": {"refractive_index_at_long_wavelengths": 1.48, "electronic_permittivity": 2.19, "refractive_index_at_589_nm": 1.49, "refractive_index_at_589_nm_by_polarisation": {"across c": 1.48, "along c": 1.5}, "birefringence_at_long_wavelengths": 0.019, "birefringence_at_589_nm": 0.019, "abbe_number": 64, "onset_of_direct_absorption_at_1_per_μm_eV": 4.85, "onset_above_band_gap_eV": 0.73, "onset_of_direct_absorption_at_10_per_μm_eV": 7.65, "direct_absorption_at_589_nm_per_μm": 0, "efficiency_of_an_ideal_solar_cell_0.5_μm_thick_by_direct_absorption_percent": 0.0}, "structure": {"cell": {"a": 5.316, "c": 10.843}, "sites": [["Ag", "2a", 0, 0, 0], ["Sr", "2a", 0, 0, 0.3296], ["In", "2a", 0, 0, 0.6644], ["F", "4c", 0.1816, 0.1816, 0.518], ["F", "4c", 0.1846, 0.1846, 0.8078], ["F", "4c", 0.2235, 0.2235, 0.1696]], "relaxed_in": "r²SCAN", "starting_structure": "a calculated one from the Alexandria database"}, "ground_state": {"method": "r²SCAN", "program": "dft", "energy_above_hull_meV_per_atom": 66, "magnetic_order": "none"}, "notes_on_the_results": {"notes": ["Every transition is moved up by 1.52 eV, which makes the least direct gap 4.27 eV, as in HSE06. The band gap in HSE06 is 4.12 eV, and without phonons nothing is absorbed between the two.", "The transition across r²SCAN's least direct gap, at Γ, is forbidden or nearly so: its Kane energy 2|p|²/m is under 0.01 eV. The first transition at that point whose mean Kane energy is 1 eV or more lies 2.93 eV higher.", "Direct absorption that is under 1 per μm, but can still matter in a thick piece, begins at the least direct gap of 4.27 eV.", "Some polarisation reaches 1 per μm at 4.76 eV, and at 5.05 eV all of them do, a spread of 0.29 eV. By axis, it is first reached at 4.76 eV across c and 5.05 eV along c.", "Up to 11 eV, the mean ε₂, smoothed, has a peak of 1.7 at 10.0 eV.", "Spin–orbit coupling, which is left out, narrows the band gap by 0.07 eV, and may move the onsets by as much."]}, "run_times": {"this_property": ["HSE06 single point with band energies (18 atoms, 75 k-points, bands at 5 k-points): 53 s on 16 vCPUs (AMD EPYC).", "r²SCAN single point with independent-particle optics, 2 runs (18 atoms, 64 k-points): 22 s (1 k-point for the optics, 41 empty bands) and 7.1 min (72 empty bands) on 4 vCPUs (AMD EPYC).", "Together these used 44 vCPU-minutes."]}}